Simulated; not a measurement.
{"material": "Hf0.5Zr0.5O2 with Sr on 6.25% of the cation sites and compensating vacancies on 3.12% of the O sites, as a (001) film at -2% biaxial strain", "series": ["Hf0.5Zr0.5O2 with n Sr on cation sites and n anion vacancies, in a cell of 32 formula units, as a (001) film at -2% strain: the number n changes", "Hf0.5Zr0.5O2 with 2 Sr on cation sites and 2 anion vacancies, in a cell of 32 formula units, as a (001) film: the strain changes", "Fluorite oxides with 2 Sr on cation sites and 2 anion vacancies, in a cell of 32 formula units, as a (001) film at -2% strain: the host changes", "Hf0.5Zr0.5O2 with 2 X on cation sites and 2 anion vacancies, in a cell of 32 formula units, as a (001) film at -2% strain: the element X changes"], "method": "Plane-wave PAW DFT in our DFT code, with static nuclei, in a neutral periodic cell of 32 formula units, Hf15Zr15Sr2O62. Structures were searched with the learned potential PET-MAD, which also proposed the steps, and relaxed on r²SCAN+rVV10's forces at the k-point (¼, ¼, ¼). Values in r²SCAN, PBEsol and LDA are each relaxed again in that functional, on its own lattice, and HSE06's are single points on the r²SCAN+rVV10 structures. Energies, gaps and charges are taken on four k-points that include Γ, after a search for lower electronic states, which also tries spin in the main method, and in the others if the gap is narrow. A gap is between the last filled and the first empty level there, a defect's included. The smooth cutoff is centred at 570 eV, or 510 eV in HSE06. The film is a bulk cell with no surfaces, whose plane is held at this strain from the same composition's stress-free polar phase (positive is tensile). It can stretch and shear out of that plane. The polar phase's long axis is a, its polar and spacer layers alternate along b, and its polar axis is c. Space groups are those of the pure oxides. The starting state was tested for a plateau by relaxing its atoms further, towards 0.001 eV/Å, and then its cell if they moved, and any fall of over 0.5 meV per formula unit was kept. The reversed states and any minimum on a route weren't tested so. The cations are in one fixed quasi-random arrangement. Coordinations are Hoppe's effective ones, with their weighted bond lengths. The dopants' and vacancies' sites aren't searched again in the reversed state, so it can differ in energy. Uniform reversal is a climbing elastic band on which the rows of anions along c are held in step, as is the ions' net shift along a and b. The atoms are otherwise free. A barrier is its top over the starting state. That top wasn't tested for a second unstable direction, so a lower way may lie beside it. The polarisation is half the charge that a reversal moves along c, by Berry phases. Those phases, and the images' and the reversed state's energies, are at (¼, ¼, ¼). The steepest slope is the field along c at which the band's own path would run downhill throughout. Nothing is relaxed in a field, so it only estimates the intrinsic coercive field. Real films switch by nuclei and moving walls, at lower fields. The free path holds no atoms, and its barrier depends on the cell's size. It was searched with PET-MAD, on which its way between the saddles rests. The other methods have only the saddle that is highest in the main one.", "known_errors": ["The checks against measurements give mean differences, for r²SCAN+rVV10 unless another method is named. Our marks were set beforehand. A value's is in brackets, and changes between compositions or stresses have to be within 50% of their size, with 80% going the right way.", "The polarisation by the tetragonal route, against spontaneous ones inferred from Y-doped HfO2 films: 12% off on 3 values (mark 20%). This met our marks.", "That polarisation, against √3 times the remanent one of (111) HfO2 films with Ce, Y or Zr: 2.1 times as large on 5 values (mark 20%); the changes are 46% off; 2 of 2 go the right way. This missed our marks. A remanent value counts only the part of a film that is polar and switches.", "The steepest slope of a uniform reversal's energy against its polarisation, on the route where it's least, against the coercive fields along c of (111) HfO2 films with Ce, Y or Zr: 7.7 times as large on 5 values (mark 50%). This missed our marks. Films switch by nuclei and moving walls.", "Barriers have no measured values. Other dopants weren't checked, nor the effects of vacancies or strain.", "VASP's r²SCAN+rVV10 differs by 4% on 22 barriers (of 74 meV per formula unit on average).", "In undoped crystals, on 24 barriers (of 106 meV per formula unit on average), the differences from the RPA are 5% for r²SCAN+rVV10, 7% for r²SCAN, 5% for PBEsol, 9% for LDA and 12% for HSE06.", "The free path is searched twice, the second time harder, and the lower sound one is kept. ", "Our DFT code warns that the Berry phases' mesh is coarse, but 2×2×4 k-points changed 15 polarisations by 0.3% at most.", "Another quasi-random arrangement of the dopants changed 48 uniform barriers by 11% on average, and 37 meV per formula unit at most."], "doubts": ["Some of these results are doubtful; see the notes after them."], "starting_state": {"r²SCAN+rVV10": {"a_b_c_A": [5.169, 4.945, 5.183], "angles_deg": [89.9, 90.1, 90.0], "volume_per_cation_site_A3": 33.12, "by_element": {"Sr": {"coordination": 6.0, "bond_A": 2.437, "bader_charge_e": 1.59}, "Hf": {"coordination": 6.6, "bond_A": 2.111, "bader_charge_e": 2.71}, "Zr": {"coordination": 6.5, "bond_A": 2.124, "bader_charge_e": 2.67}, "O": {"coordination": 3.3, "bond_A": 2.119, "bader_charge_e": -1.35}}, "mean_anion_shifts_from_fluorite_A": {"tetragonal_along_a": 0.334, "polar_along_c": 0.294, "antipolar_along_c": 0.297}, "mean_stress_in_the_plane_GPa": -8.8}, "gap_eV": {"r²SCAN+rVV10": 4.12, "HSE06": 5.22}}, "uniform_reversal": {"by the tetragonal structure": {"motion": "The threefold oxygens go back through their fluorite sites, and the same layers end polar.", "no_band_to_a_reversed_state": "In r²SCAN+rVV10 the reversed state relaxed to a structure nearer to the tetragonal phase. It ended 0.36 Å rms from the pure tetragonal phase, with 3 atoms over 0.7 Å from its sites, and 20% of the way to the antipolar phase.", "r²SCAN+rVV10": {"tetragonal_minimum": "a distorted one, in which only 44% of the Hf and Zr that could have eight bonds keep them", "anions'_mean_travel_against_the_cations_A": 0.254, "effective_charge_of_an_anion_over_that_travel_e": -2.05, "images": {"charge_switched_uC_per_cm2": [0.0, 7.4, 14.3, 19.9, 28.1, 39.4, 49.0], "energy_meV_per_formula_unit": [0.0, 9.8, 26.6, 36.6, 33.4, 15.5, 4.7], "largest_force_left_eV_per_A": 0.07}}, "top": {"r²SCAN+rVV10": {"a_b_c_A": [5.169, 4.945, 5.201], "angles_deg": [90.3, 91.3, 90.0], "volume_per_cation_site_A3": 33.22, "by_element": {"Sr": {"coordination": 7.1, "bond_A": 2.469, "bader_charge_e": 1.59}, "Hf": {"coordination": 6.4, "bond_A": 2.104, "bader_charge_e": 2.71}, "Zr": {"coordination": 6.6, "bond_A": 2.133, "bader_charge_e": 2.69}, "O": {"coordination": 3.3, "bond_A": 2.122, "bader_charge_e": -1.36}}, "mean_anion_shifts_from_fluorite_A": {"tetragonal_along_a": 0.261, "polar_along_c": 0.183, "antipolar_along_c": 0.17}, "mean_stress_in_the_plane_GPa": -8.6}, "gap_eV": {"r²SCAN+rVV10": 4.25, "HSE06": 5.39}}}, "with the layers changing roles": {"motion": "The spacer layers turn polar as the polar ones turn into spacers. Halfway is the Pbcn structure, or the tetragonal one where the antipolar shift vanishes.", "barrier_meV_per_formula_unit": {"r²SCAN+rVV10": 72.0, "r²SCAN": 69.8, "PBEsol": 67.1, "HSE06": 66.8}, "polarisation_uC_per_cm2": {"r²SCAN+rVV10": 51.7, "r²SCAN": 49.8, "PBEsol": 51.8}, "steepest_slope_as_a_field_there_and_back_MV_per_cm": {"r²SCAN+rVV10": [7.8, 1.9], "r²SCAN": [7.3, 1.5], "PBEsol": [7.0, 1.5]}, "reversed_state's_energy_meV_per_formula_unit": {"r²SCAN+rVV10": 69.0, "r²SCAN": 66.4, "PBEsol": 65.1}, "antipolar_shift_near_halfway_A": {"r²SCAN+rVV10": 0.07, "r²SCAN": 0.07, "PBEsol": 0.07}, "r²SCAN+rVV10": {"anions'_mean_travel_against_the_cations_A": 0.538, "effective_charge_of_an_anion_over_that_travel_e": -2.05, "images": {"charge_switched_uC_per_cm2": [0.0, 6.7, 13.7, 21.4, 28.0, 33.4, 40.3, 49.6, 60.3, 72.0, 82.5, 92.9, 103.4], "energy_meV_per_formula_unit": [0.0, 7.1, 18.3, 29.5, 36.6, 40.0, 42.8, 46.9, 57.3, 69.3, 71.8, 71.9, 69.0], "largest_force_left_eV_per_A": 0.03}}, "top": {"r²SCAN+rVV10": {"a_b_c_A": [5.169, 4.945, 5.193], "angles_deg": [90.7, 90.6, 90.0], "volume_per_cation_site_A3": 33.18, "by_element": {"Sr": {"coordination": 6.5, "bond_A": 2.414, "bader_charge_e": 1.58}, "Hf": {"coordination": 6.4, "bond_A": 2.102, "bader_charge_e": 2.71}, "Zr": {"coordination": 6.4, "bond_A": 2.122, "bader_charge_e": 2.68}, "O": {"coordination": 3.3, "bond_A": 2.118, "bader_charge_e": -1.36}}, "mean_anion_shifts_from_fluorite_A": {"tetragonal_along_a": 0.308, "polar_along_c": -0.187, "antipolar_along_c": 0.236}, "mean_stress_in_the_plane_GPa": -10.4}, "gap_eV": {"r²SCAN+rVV10": 4.08, "HSE06": 5.21}}}, "across the cation planes": {"motion": "The threefold oxygens go on through a plane of cations, by the Pbcm structure. That moves charge the opposite way to the other two routes.", "barrier_meV_per_formula_unit": {"r²SCAN+rVV10": 118.1, "r²SCAN": 128.0, "PBEsol": 115.9, "LDA": 113.4, "HSE06": 137.7}, "polarisation_uC_per_cm2": {"r²SCAN+rVV10": 60.7, "r²SCAN": 61.8, "PBEsol": 61.5, "LDA": 62.3}, "reversed_state's_energy_meV_per_formula_unit": {"r²SCAN+rVV10": 0.2, "r²SCAN": 0.3, "PBEsol": 0.3, "LDA": 0.2}, "no_field": "In r²SCAN+rVV10, r²SCAN, PBEsol and LDA the band takes another way, or is too irregular for one.", "r²SCAN+rVV10": {"note": "A structure on the way lies below both polar states, so they're only metastable against it.", "anions'_mean_travel_against_the_cations_A": 0.662, "effective_charge_of_an_anion_over_that_travel_e": -1.96, "images": {"charge_switched_uC_per_cm2": [0.0, 6.6, 14.4, 22.5, 31.2, 40.2, 52.7, 59.2, 61.2, 63.1, 68.9, 80.8, 90.0, 98.7, 106.9, 114.6, 121.5], "energy_meV_per_formula_unit": [0.0, 6.7, 30.4, 62.0, 89.8, 109.1, 117.3, 114.9, -11.9, 114.8, 118.3, 110.9, 91.7, 63.3, 31.1, 7.4, 0.2], "largest_force_left_eV_per_A": 0.07}}, "top": {"r²SCAN+rVV10": {"a_b_c_A": [5.169, 4.945, 5.161], "angles_deg": [89.9, 89.8, 90.0], "volume_per_cation_site_A3": 32.98, "by_element": {"Sr": {"coordination": 6.1, "bond_A": 2.458, "bader_charge_e": 1.59}, "Hf": {"coordination": 6.3, "bond_A": 2.113, "bader_charge_e": 2.71}, "Zr": {"coordination": 6.3, "bond_A": 2.127, "bader_charge_e": 2.66}, "O": {"coordination": 3.1, "bond_A": 2.119, "bader_charge_e": -1.35}}, "mean_anion_shifts_from_fluorite_A": {"tetragonal_along_a": 0.387, "polar_along_c": 0.664, "antipolar_along_c": 0.658}, "mean_stress_in_the_plane_GPa": -3.7}, "gap_eV": {"r²SCAN+rVV10": 3.78, "HSE06": 4.89}}}}, "easiest_uniform_route": {"r²SCAN+rVV10": "with the layers changing roles", "r²SCAN": "with the layers changing roles", "PBEsol": "with the layers changing roles", "HSE06": "with the layers changing roles"}, "lowest_free_path_found": {"search": "PET-MAD relaxed 8 paths, towards 2 reversed states. The one that was kept, by its r²SCAN+rVV10 top, began as the route across the cation planes, taken by single rows of oxygen. It has 7 high summits in PET-MAD, of which r²SCAN+rVV10 refined 1.", "barrier_meV_per_formula_unit": {"r²SCAN+rVV10": 11.6, "r²SCAN": 12.7, "PBEsol": 12.4, "LDA": 13.2, "HSE06": 14.9}, "PET-MAD": {"deepest_well_on_the_way_under_both_polar_states_meV_per_formula_unit": 34}, "r²SCAN+rVV10": {"barrier_eV_per_cell": 0.37, "barrier_over_the_lowest_uniform_one": 0.16, "rows_of_oxygen_at_the_top": {"under a fifth of the way": 0, "on their way": 1, "over four fifths of the way": 7}}, "top": {"r²SCAN+rVV10": {"a_b_c_A": [5.169, 4.945, 5.18], "angles_deg": [89.1, 89.8, 90.0], "volume_per_cation_site_A3": 33.09, "by_element": {"Sr": {"coordination": 6.1, "bond_A": 2.452, "bader_charge_e": 1.59}, "Hf": {"coordination": 6.5, "bond_A": 2.105, "bader_charge_e": 2.71}, "Zr": {"coordination": 6.5, "bond_A": 2.126, "bader_charge_e": 2.67}, "O": {"coordination": 3.2, "bond_A": 2.116, "bader_charge_e": -1.35}}, "mean_anion_shifts_from_fluorite_A": {"tetragonal_along_a": 0.299, "polar_along_c": 0.903, "antipolar_along_c": 0.897}, "mean_stress_in_the_plane_GPa": -8.2}, "gap_eV": {"r²SCAN+rVV10": 4.22, "HSE06": 5.33}}}, "changes": {"from": "Hf0.5Zr0.5O2 with Sr on 6.25% of the cation sites and compensating vacancies on 3.12% of the O sites, as a (001) film at 0% biaxial strain", "the barrier to uniform reversal with the layers changing roles, in meV per formula unit": {"r²SCAN+rVV10": 10.1, "r²SCAN": 11.9, "HSE06": 10.3, "methods_agree_on_the_sign": "yes among these, but there is no value in PBEsol and LDA", "note": "The other case's record lists a doubt on this."}, "the barrier to uniform reversal across the cation planes, in meV per formula unit": {"r²SCAN+rVV10": -15.0, "r²SCAN": -14.0, "PBEsol": -17.8, "LDA": -20.1, "HSE06": -18.0, "methods_agree_on_the_sign": "yes"}, "the barrier on the lowest free path found, in meV per formula unit": {"r²SCAN+rVV10": -13.2, "r²SCAN": -17.3, "PBEsol": -14.6, "LDA": -11.7, "HSE06": -20.2, "methods_agree_on_the_sign": "yes"}, "the polarisation that reverses across the cation planes, in μC/cm²": {"r²SCAN+rVV10": -1.6, "r²SCAN": -1.8, "PBEsol": -1.1, "LDA": -0.2, "methods_agree_on_the_sign": "too close to tell"}}, "r²SCAN+rVV10_structure_at_the_top_with_the_layers_changing_roles": {"cell_A": [[10.338, 0.0, 0.0], [0.0, 9.889, 0.0], [-0.104, -0.131, 10.384]], "fractional_positions": {"Sr": "0.9931 0.9786 0.0128; 0.2505 0.4942 0.2644", "Hf": "0.0177 0.0060 0.5271; 0.9903 0.2689 0.7810; 0.0254 0.4900 0.5282; 0.9834 0.7595 0.2901; 0.2695 0.2685 0.5325; 0.2659 0.7646 0.5302; 0.4866 0.2499 0.2883; 0.4884 0.2740 0.7888; 0.5094 0.5186 0.0201; 0.5155 0.4971 0.5364; 0.4830 0.7690 0.2920; 0.7337 0.0114 0.7702; 0.7642 0.2505 0.0267; 0.7689 0.2743 0.5371; 0.7550 0.7518 0.0409", "Zr": "0.9761 0.2629 0.2825; 0.0118 0.4930 0.0337; 0.0100 0.7376 0.7512; 0.2287 0.9923 0.2824; 0.2378 0.9910 0.7751; 0.2394 0.2243 0.0094; 0.2365 0.4953 0.7981; 0.2663 0.7659 0.0351; 0.5140 0.0083 0.0375; 0.5118 0.0035 0.5345; 0.4917 0.7633 0.7772; 0.7396 0.0018 0.2835; 0.7248 0.4991 0.2879; 0.7465 0.5109 0.7891; 0.7625 0.7663 0.5334", "O": "0.1735 0.0756 0.1062; 0.0611 0.0916 0.3483; 0.1876 0.0975 0.5933; 0.0970 0.1121 0.8487; 0.1022 0.3434 0.1460; 0.1252 0.3477 0.4169; 0.1252 0.3613 0.6607; 0.1311 0.3560 0.9042; 0.1830 0.5839 0.0591; 0.0703 0.6041 0.3749; 0.1670 0.6190 0.6359; 0.0573 0.5734 0.8467; 0.1260 0.8282 0.1676; 0.1317 0.8632 0.4108; 0.1157 0.8732 0.6474; 0.1430 0.8410 0.8874; 0.4073 0.1778 0.1147; 0.3171 0.1623 0.3592; 0.4342 0.1677 0.6185; 0.3413 0.1476 0.8565; 0.3965 0.3870 0.4152; 0.3686 0.4066 0.6655; 0.3801 0.3893 0.9248; 0.4146 0.6510 0.1325; 0.3313 0.6720 0.3772; 0.4257 0.6592 0.6183; 0.3504 0.6460 0.8723; 0.3700 0.9045 0.1588; 0.3821 0.9078 0.4100; 0.3693 0.8972 0.6555; 0.3966 0.8940 0.9066; 0.6507 0.1292 0.1358; 0.5704 0.0943 0.3657; 0.6792 0.1088 0.6097; 0.5908 0.1256 0.8747; 0.5535 0.3951 0.1678; 0.6367 0.3584 0.4089; 0.6216 0.3689 0.6618; 0.6350 0.3832 0.9085; 0.6681 0.6038 0.1228; 0.5710 0.6062 0.3780; 0.6729 0.6118 0.6298; 0.6025 0.6352 0.8858; 0.6072 0.8675 0.1549; 0.6342 0.8649 0.4083; 0.6159 0.8725 0.6599; 0.6689 0.8942 0.9183; 0.8963 0.1495 0.1322; 0.8191 0.1601 0.3779; 0.9292 0.1633 0.6166; 0.8467 0.1396 0.8743; 0.8395 0.3911 0.1574; 0.8805 0.4044 0.4116; 0.8723 0.4050 0.6630; 0.8800 0.3906 0.9089; 0.9245 0.6495 0.1210; 0.8133 0.6634 0.3621; 0.9201 0.6540 0.5967; 0.8430 0.6886 0.8693; 0.8500 0.8801 0.1643; 0.8829 0.8990 0.4153; 0.8712 0.8962 0.6777"}}, "notes_on_the_results": {"doubts": ["In LDA, the reversed state of the route with the layers changing roles relaxed to a structure nearer to the tetragonal phase. It ended 0.37 Å rms from the pure tetragonal phase, with 5 atoms over 0.7 Å from its sites, and 20% of the way to the antipolar phase.", "In PET-MAD the free path passes through a structure 34 meV per formula unit below both polar states. The barrier that is given counts from the start, and the climb out of that structure is larger."]}, "run_times": ["tighter r²SCAN+rVV10 relaxations of the phases in our DFT code, 6 runs (94 atoms): 77 to 94 s each on 8 vCPUs (AMD EPYC, AMD EPYC 9755, Intel Xeon 6975P-C).", "one route's r²SCAN+rVV10 relaxations and elastic bands in our DFT code, with starts and steps from PET-MAD, 3 runs (94 atoms): 879 to 5,274 s each on 8 vCPUs (AMD EPYC 9755).", "a search for paths with PET-MAD, and its r²SCAN+rVV10 saddles in our DFT code, 2 runs (94 atoms): 775 to 1,251 s each on 16 vCPUs (AMD EPYC 9755).", "r²SCAN+rVV10 single points in our DFT code, with a search for lower electronic states and Bader charges (94 atoms): 2,287 s on 8 vCPUs (AMD EPYC 9755).", "the phases, bands and saddle relaxed again in r²SCAN, in our DFT code, with steps from PET-MAD (94 atoms): 4,335 s on 8 vCPUs (AMD EPYC 9755).", "tighter r²SCAN relaxations of the phases in our DFT code (94 atoms): 424 s on 8 vCPUs (AMD EPYC 9755).", "r²SCAN single points in our DFT code, with a search for lower electronic states (94 atoms): 891 s on 8 vCPUs (AMD EPYC 9755).", "the phases, bands and saddle relaxed again in PBEsol, in our DFT code, with steps from PET-MAD (94 atoms): 4,419 s on 8 vCPUs (AMD EPYC 9755).", "tighter PBEsol relaxations of the phases in our DFT code (94 atoms): 268 s on 8 vCPUs (AMD EPYC 9755).", "PBEsol single points in our DFT code, with a search for lower electronic states (94 atoms): 210 s on 8 vCPUs (AMD EPYC 9755).", "the phases, bands and saddle relaxed again in LDA, in our DFT code, with steps from PET-MAD (94 atoms): 2,094 s on 8 vCPUs (AMD EPYC 9755).", "tighter LDA relaxations of the phases in our DFT code (94 atoms): 290 s on 8 vCPUs (AMD EPYC 9755).", "LDA single points in our DFT code, with a search for lower electronic states (94 atoms): 196 s on 8 vCPUs (AMD EPYC 9755).", "HSE06 single points in our DFT code, with a search for lower electronic states, 2 runs (94 atoms): 14 to 72 s each on one H100.", "r²SCAN+rVV10 single points in our DFT code, with a search for lower electronic states and Berry phases (94 atoms): 3,093 s on 8 vCPUs (AMD EPYC 9755).", "r²SCAN single points in our DFT code, with a search for lower electronic states and Berry phases (94 atoms): 2,494 s on 8 vCPUs (AMD EPYC 9755).", "PBEsol single points in our DFT code, with a search for lower electronic states and Berry phases (94 atoms): 507 s on 8 vCPUs (AMD EPYC 9755).", "LDA single points in our DFT code, with a search for lower electronic states and Berry phases (94 atoms): 290 s on 8 vCPUs (AMD EPYC 9755)."]}